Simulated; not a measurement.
{"formula": "PTeS3", "space_group": "P2_1/c", "property": "electric field gradients and quadrupole couplings", "method": {"name": "r²SCAN+rVV10", "program": "dft", "known_error": "In our tests on 74 crystals, 83 quadrupole couplings of various elements lay typically 10% from the measured ones, and within 25% four times in five, though small ones can be far off."}, "notes": ["The gradients are for atoms at rest. Vzz is the tensor's principal value of largest size. A coupling is the size of eQVzz/h, for the isotope's tabulated quadrupole moment Q (Stone, IAEA, INDC(NDS)-0833, 2021). A site's number counts its element's sites in the structure's order.", "Spin–orbit coupling is left out, which can move the gradients at and beside Te. In our tests it moved some heavy elements' by next to nothing, and Bi's in Bi₂Se₃ by over half.", "The remaining notes are on the crystal's structure and ground state.", "Without spin–orbit coupling, a narrow gap in r²SCAN+rVV10 of a compound of Sb, Te, Hg or Tl can be too wide as well as too narrow."], "caution": "The crystal's structure or ground state is in some doubt; see the notes after the results.", "values": {"sites": {"P": {"Vzz_1e21_V_per_m2": -2.7, "asymmetry": 0.59}, "Te": {"Vzz_1e21_V_per_m2": -129, "asymmetry": 0.21}, "S1": {"Vzz_1e21_V_per_m2": -20.0, "asymmetry": 0.58, "Vzz_axis": "at 88° to its shortest bond (to P)", "isotope": "33S", "quadrupole_coupling_size_MHz": 33.6, "highest_NQR_line_MHz": 17.7}, "S2": {"Vzz_1e21_V_per_m2": -20.9, "asymmetry": 0.57, "Vzz_axis": "at 88° to its shortest bond (to P)", "isotope": "33S", "quadrupole_coupling_size_MHz": 35.1, "highest_NQR_line_MHz": 18.4}, "S3": {"Vzz_1e21_V_per_m2": 17.5, "asymmetry": 0.23, "Vzz_axis": "towards a neighbouring P", "isotope": "33S", "quadrupole_coupling_size_MHz": 29.3, "highest_NQR_line_MHz": 14.8}}}, "structure": {"cell": {"a": 6.258, "b": 9.948, "c": 10.019, "beta": 121.78}, "sites": [["P", "4e", 0.0583, 0.0852, 0.4537], ["Te", "4e", 0.2136, 0.1394, 0.178], ["S", "4e", 0.0749, 0.512, 0.2726], ["S", "4e", 0.1466, 0.7513, 0.053], ["S", "4e", 0.4213, 0.1214, 0.5919]], "relaxed_in": "r²SCAN+rVV10", "starting_structure": "a calculated one from the Alexandria database"}, "ground_state": {"method": "r²SCAN+rVV10", "program": "dft", "energy_above_hull_meV_per_atom": 65, "magnetic_order": "none"}, "notes_on_the_results": {"notes": ["By Löwdin's projections, S1's p orbital along the axis of Vzz holds 1.82 electrons, and the two across it 1.28 each on average; S2's p orbital along the axis of Vzz holds 1.82 electrons, and the two across it 1.27 each on average; S3's p orbital along the axis of Vzz holds 1.16 electrons, and the two across it 1.68 each on average. These counts move charge from anions to cations, so they compare only between sites with like neighbours, and to about 0.03 electron. In our tests such counts followed large changes of a gradient, but not always those of about 10%.", "The remaining notes are on the crystal's structure and ground state.", "The crystal's relaxation moved far from the starting structure."]}, "run_times": {"this_property": ["r²SCAN+rVV10 single point with electric field gradients (20 atoms, 72 k-points): 9 s on 16 vCPUs (AMD EPYC).", "r²SCAN+rVV10 single point (20 atoms, 72 k-points): 40 s on 16 vCPUs (Intel Xeon).", "Together these used 13 vCPU-minutes."]}}